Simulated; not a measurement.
{"formula": "CsCd2F6", "space_group": "P-31m", "property": "magnetic ground state among collinear orders", "method": {"name": "r²SCAN", "program": "dft", "known_error": "On oxides and halides that come out as metals without a U in our tests, it told rightly whether a magnet has a net moment or is an antiferromagnet in 25 of 44, and gave moments to 32 of 38 that have no magnetic order. Its competing phases and elements may have used any of our builds. Put on one zero, their energies agreed within 0.13 meV per atom in nine of ten, but about one magnetic run in fifty ended in another state."}, "notes": ["The moments are spins alone, and a site's is that within a sphere whose radius is about 0.4 of its atom's shortest bond.", "r²SCAN can give a metal moments that are too large, or that the real one lacks, and can choose the wrong order."], "caution": "Some of these results are doubtful; see the notes after them.", "values": {"magnetic_order": "ferromagnetic", "kind_of_order_is_decided_in_this_method": false, "net_moment_μB_per_formula_unit": 1.0, "magnetisation_T": 0.061, "site_moments_μB": {"Cd": 0.11, "F": 0.14}, "spin_polarisation_at_fermi_level_percent": -100, "whole_band_gap_of_the_insulating_spin_eV": 5.62, "list_of_orders": [{"order": "parallel spins", "energy_meV_per_magnetic_atom": 0}, {"order": "no moments", "energy_meV_per_magnetic_atom": 56}]}, "structure": {"cell": {"a": 5.907, "c": 6.308}, "sites": [["Cs", "1a", 0, 0, 0], ["Cd", "2d", "1/3", "2/3", 0.5], ["F", "6k", 0.3908, 0, 0.3108]], "relaxed_in": "r²SCAN", "starting_structure": "a calculated one from the Alexandria database"}, "ground_state": {"method": "r²SCAN", "program": "dft", "energy_above_hull_meV_per_atom": 93}, "notes_on_the_results": {"notes": ["By their coarse meshes of k-points, the list's energies can be several meV off.", "The polarisation is averaged over about 0.1 eV, and is negative since it favours the minority spin.", "The magnetic order is undecided, since a rougher run with opposed spins, which are slight within the atomic spheres, ended near or below parallel spins and wasn't followed up. The values are for the lowest of the other states.", "No state is clearly lower than this one, of those found from seven collinear starts. The list's distances and energies, per Cd, are from rougher runs with fewer k-points, on the structure relaxed from parallel spins. With the full k-points, and relaxed only where that promised a gain, the best other state lies 56 meV per Cd higher. One rougher run, whose opposed spins are slight within the atomic spheres, ended 0.2 meV per Cd above parallel spins, and isn't counted among the other states. So parallel spins may lead by less or not at all.", "It is a half-metal, with its gap in the majority spin. The crystal's carriers and moments are those of holes in its anions' p bands. A functional without exact exchange spreads such holes too far, and so can a hybrid on the same symmetric structure. A real crystal would probably trap them, on single anions or in bonds between two, and not be a magnetic metal."]}}